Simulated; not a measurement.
{"formula": "K3Na2RhF9", "space_group": "C2/m", "property": "Bader charges", "method": {"name": "r²SCAN, with Bader's analysis of the density", "program": "our DFT code", "known_error": "In our tests on over 100 crystals, our DFT code's and VASP's mean charges of an element differed by 0.01 e in the median, and by about 0.3 e at most, in perchlorates, where our DFT code's match a calculation with all the electrons."}, "notes": ["Sites are numbered by element in the order of the structure's list, and are given only where an element's atoms differ by 0.05 e or more.", "A Bader charge is not an oxidation state: in a salt it's usually smaller, and in an alloy it also counts how the atoms share the space.", "Our own script averages the atoms' charges, and gives any maximum of the density on a bond between two like atoms of a non-metal or metalloid to those atoms.", "The remaining notes are on the crystal's structure and ground state.", "r²SCAN can choose the wrong magnetic order, or give one to a crystal that really has none."], "caution": "The crystal's structure or ground state is in some doubt; see the notes after the results.", "values": {"mean_charges_e": {"K": 0.9, "Na": 0.9, "Rh": 2.01, "F": -0.72}, "charges_of_unlike_sites_e": {"F1": -0.87, "F2": -0.87, "F3": -0.68, "F4": -0.63}, "mean_basin_volumes_Å3": {"K": 19.9, "Na": 7.7, "Rh": 10.4, "F": 16.0}}, "structure": {"cell": {"a": 10.313, "b": 6.016, "c": 7.394, "beta": 90.57}, "sites": [["K", "2a", 0, 0, 0], ["K", "4i", 0.3296, 0, 0.7392], ["Na", "4i", 0.3337, 0, 0.1736], ["Rh", "2c", 0, 0, 0.5], ["F", "2b", 0, 0.5, 0], ["F", "4e", 0.25, 0.25, 0], ["F", "4i", 0.1726, 0, 0.3921], ["F", "8j", 0.0547, 0.2232, 0.6657]], "relaxed_in": "r²SCAN", "starting_structure": "a calculated one from the Alexandria database"}, "ground_state": {"method": "r²SCAN", "program": "our DFT code", "energy_above_hull_meV_per_atom": 39, "magnetic_order": "antiferromagnetic", "kind_of_order_is_decided_in_this_method": false}, "notes_on_the_results": {"notes": ["The remaining notes are on the crystal's structure and ground state.", "The crystal's relaxation began in space group P-3m1 with 15 atoms in the primitive cell, and didn't keep that symmetry.", "The magnetic order is undecided, since the lowest states are too close to rank with confidence.", "Without a U, the gap in r²SCAN of a compound with moments on an open d shell can be several times too narrow.", "The ground state leaves out spin–orbit coupling, which is strong on Rh, and can change or remove the moments, and with them the order and any gap."]}, "run_times": {"this_property": ["Our DFT code, r²SCAN single point with Bader charges (30 atoms, 80 k-points, spin-polarised): 63 s on 16 vCPUs (AMD EPYC)."]}}